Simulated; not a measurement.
{"formula": "KMgAsO4·6H2O", "space_group": "Pmn2_1", "property": "phonon spectrum", "method": {"name": "harmonic phonons by finite displacements in r²SCAN+rVV10", "program": "Our DFT code for the forces and phonopy 4.13 for the interpolation, with our own scripts for the force constants and sums", "known_error": "In our tests of r²SCAN, 11 of 136 crystals with a measured structure had an imaginary mode, and in 7 crystals whose lowest mode was at 20i to 73i cm⁻¹, VASP's lay within 9 cm⁻¹ of it."}, "notes": ["The force constants are from frozen waves at 8 distinct wavevectors, on a superlattice that is at least 12 Å across.", "The LO–TO splitting is from Born charges and ε∞ found by perturbation theory in our DFT code with r²SCAN.", "The optical frequencies at Γ are without the shift of the longitudinal modes.", "The zone's boundary is listed only where a wave doubles the cell.", "The dispersion's lines are in the reciprocal axes of the conventional cell, and run from Γ up to the wave that doubles the primitive cell. A point with * is interpolated, which is least sure for the lowest branches, and can make a real mode imaginary. At ζ = 0 the longitudinal modes have their shift for that direction. Only the lowest and the highest modes are listed, and … stands for the rest.", "A negative frequency is an imaginary one.", "Wavevectors q are in the reciprocal axes of the conventional cell.", "The remaining notes are on the crystal's structure and ground state.", "The gap in r²SCAN+rVV10 is typically 20 to 30% too narrow, by our tests."], "caution": "Some of these results are doubtful; see the notes after them.", "structure": {"cell": {"a": 7.19, "b": 6.21, "c": 10.773}, "sites": [["K", "2a", 0, 0.0976, -0.0052], ["Mg", "2a", 0, 0.1382, 0.3254], ["H", "4b", 0.1016, 0.7937, 0.4681], ["H", "4b", 0.1113, 0.4905, 0.1968], ["H", "4b", 0.1812, 0.8937, 0.6961], ["H", "4b", 0.1846, 0.6647, 0.9147], ["H", "4b", 0.1899, 0.2905, 0.5293], ["H", "4b", 0.2446, 0.865, 0.2054], ["As", "2a", 0, 0.501, 0.7235], ["O", "2a", 0, 0.3975, 0.2067], ["O", "2a", 0, 0.505, 0.8803], ["O", "2a", 0, 0.7542, 0.6654], ["O", "2a", 0, 0.8305, 0.4134], ["O", "4b", 0.1928, 0.3741, 0.6712], ["O", "4b", 0.2042, 0.0182, 0.2107], ["O", "4b", 0.2138, 0.2377, 0.4431]], "relaxed_in": "r²SCAN+rVV10", "starting_structure": "a calculated one from the Materials Project"}, "values": {"has_imaginary_modes": true, "most_imaginary_frequency_cm-1": -467, "most_imaginary_at": "q = (0, 1/2, 0)", "highest_frequency_cm-1": 3793, "optical_frequencies_at_gamma_cm-1": [-467, -467, -30, 33, 35, 35, 37, 47, 79, 89, 96, 103, 107, 114, 116, 119, 122, 123, 129, 131, 136, 137, 138, 141, 153, 161, 166, 176, 179, 186, 193, 200, 207, 215, 216, 225, 226, 243, 247, 259, 265, 266, 268, 287, 293, 301, 303, 320, 323, 331, 332, 343, 362, 367, 375, 377, 380, 383, 385, 388, 410, 422, 425, 435, 437, 462, 463, 476, 480, 494, 496, 553, 556, 729, 737, 751, 755, 756, 758, 782, 785, 787, 788, 797, 809, 814, 814, 825, 834, 838, 847, 853, 863, 873, 873, 884, 891, 906, 925, 925, 936, 947, 948, 954, 960, 974, 979, 1008, 1012, 1046, 1047, 1635, 1644, 1673, 1677, 1692, 1695, 1702, 1702, 1706, 1708, 1732, 1735, 2923, 2926, 2984, 2985, 2987, 2998, 3018, 3055, 3064, 3070, 3085, 3090, 3095, 3115, 3147, 3148, 3169, 3169, 3252, 3259, 3766, 3767, 3791, 3791], "highest_longitudinal_frequency_at_gamma_cm-1": 3793, "frequencies_at_zone_boundary_cm-1": {"q = (0, 1/2, 0)": [-467, -466, -48, 9, 36, 44, 48, 52, 64, 72, 72, 76, 81, 81, 98, 108, 109, 109, 112, 118, 131, 133, 136, 139, 140, 143, 146, 155, 164, 167, 170, 173, 176, 184, 185, 191, 206, 222, 231, 245, 253, 257, 259, 261, 274, 275, 286, 287, 289, 303, 315, 325, 331, 332, 333, 357, 360, 372, 373, 385, 386, 390, 410, 414, 422, 425, 426, 432, 453, 458, 487, 492, 497, 505, 568, 570, 738, 742, 758, 760, 763, 771, 782, 787, 794, 795, 812, 815, 816, 822, 822, 823, 832, 844, 852, 865, 875, 877, 888, 889, 916, 918, 926, 929, 947, 954, 955, 956, 974, 974, 1009, 1012, 1044, 1048, 1638, 1638, 1674, 1678, 1678, 1679, 1703, 1706, 1709, 1721, 1736, 1748, 2917, 2920, 2981, 2990, 2997, 3006, 3053, 3054, 3056, 3066, 3084, 3095, 3131, 3138, 3161, 3169, 3173, 3200, 3259, 3261, 3766, 3766, 3791, 3792], "q = (0, 0, 1/2)": [-466, -466, -14, -14, 27, 27, 31, 31, 47, 47, 71, 71, 87, 87, 103, 103, 109, 109, 118, 118, 121, 121, 136, 136, 143, 143, 152, 152, 171, 171, 174, 174, 181, 181, 205, 205, 217, 217, 224, 224, 249, 249, 263, 263, 274, 274, 296, 296, 299, 299, 322, 322, 338, 338, 341, 341, 379, 379, 379, 379, 388, 388, 402, 402, 430, 430, 431, 431, 465, 465, 477, 477, 495, 495, 560, 560, 733, 733, 754, 754, 757, 757, 786, 786, 787, 787, 804, 804, 816, 816, 837, 837, 851, 851, 857, 857, 873, 873, 887, 887, 925, 925, 925, 925, 950, 950, 957, 957, 987, 987, 1010, 1010, 1047, 1047, 1644, 1644, 1674, 1674, 1694, 1694, 1704, 1704, 1705, 1705, 1735, 1735, 2924, 2924, 2986, 2986, 2996, 2996, 3059, 3059, 3072, 3072, 3091, 3091, 3111, 3111, 3148, 3148, 3169, 3169, 3255, 3255, 3767, 3767, 3791, 3791], "q = (0, 1/2, 1/2)": [-466, -466, -37, -37, 23, 23, 42, 42, 68, 68, 79, 79, 84, 84, 103, 103, 116, 116, 118, 118, 127, 127, 139, 139, 147, 147, 149, 149, 157, 157, 175, 175, 180, 180, 191, 191, 211, 211, 242, 242, 248, 248, 256, 256, 281, 281, 287, 287, 304, 304, 310, 310, 331, 331, 347, 347, 366, 366, 375, 375, 401, 401, 404, 404, 427, 427, 427, 427, 456, 456, 489, 489, 501, 501, 569, 569, 740, 740, 760, 760, 766, 766, 785, 785, 795, 795, 815, 815, 822, 822, 825, 825, 838, 838, 854, 854, 875, 875, 888, 888, 921, 921, 924, 924, 951, 951, 955, 955, 974, 974, 1010, 1010, 1046, 1046, 1638, 1638, 1677, 1677, 1678, 1678, 1705, 1705, 1713, 1713, 1743, 1743, 2918, 2918, 2985, 2985, 3000, 3000, 3055, 3055, 3059, 3059, 3090, 3090, 3139, 3139, 3171, 3171, 3173, 3173, 3262, 3262, 3766, 3766, 3791, 3791], "q = (1/2, 1/2, 0)": [-462, -462, 43, 43, 60, 60, 64, 64, 72, 72, 82, 82, 89, 89, 106, 106, 115, 115, 124, 124, 127, 127, 139, 139, 144, 144, 159, 159, 173, 173, 182, 182, 186, 186, 200, 200, 203, 203, 214, 214, 237, 237, 249, 249, 265, 265, 303, 303, 316, 316, 326, 326, 328, 328, 348, 348, 355, 355, 380, 380, 396, 396, 405, 405, 412, 412, 438, 438, 456, 456, 488, 488, 506, 506, 562, 562, 748, 748, 751, 751, 764, 764, 788, 788, 800, 800, 815, 815, 818, 818, 832, 832, 844, 844, 849, 849, 873, 873, 899, 899, 909, 909, 914, 914, 950, 950, 955, 955, 971, 971, 1028, 1028, 1035, 1035, 1636, 1636, 1664, 1664, 1697, 1697, 1707, 1707, 1718, 1718, 1730, 1730, 2929, 2929, 2980, 2980, 3009, 3009, 3034, 3034, 3068, 3068, 3089, 3089, 3127, 3127, 3153, 3153, 3195, 3195, 3279, 3279, 3766, 3766, 3792, 3792], "q = (1/2, 1/2, 1/2)": [-462, -462, 34, 34, 60, 60, 65, 65, 71, 71, 75, 75, 96, 96, 110, 110, 118, 118, 120, 120, 124, 124, 134, 134, 152, 152, 160, 160, 168, 168, 182, 182, 190, 190, 198, 198, 208, 208, 214, 214, 237, 237, 238, 238, 273, 273, 302, 302, 314, 314, 323, 323, 326, 326, 344, 344, 368, 368, 382, 382, 392, 392, 400, 400, 414, 414, 438, 438, 456, 456, 489, 489, 505, 505, 562, 562, 748, 748, 751, 751, 764, 764, 788, 788, 801, 801, 815, 815, 821, 821, 830, 830, 844, 844, 848, 848, 874, 874, 894, 894, 908, 908, 917, 917, 949, 949, 956, 956, 972, 972, 1028, 1028, 1035, 1035, 1636, 1636, 1664, 1664, 1700, 1700, 1701, 1701, 1722, 1722, 1728, 1728, 2929, 2929, 2981, 2981, 3008, 3008, 3035, 3035, 3066, 3066, 3093, 3093, 3130, 3130, 3150, 3150, 3193, 3193, 3279, 3279, 3766, 3766, 3792, 3792], "q = (1/2, 0, 0)": [-461, -461, 19, 19, 55, 55, 67, 67, 78, 78, 84, 84, 99, 99, 108, 108, 111, 111, 120, 120, 135, 135, 139, 139, 145, 145, 156, 156, 164, 164, 181, 181, 187, 187, 202, 202, 209, 209, 234, 234, 242, 242, 257, 257, 266, 266, 280, 280, 309, 309, 316, 316, 334, 334, 344, 344, 362, 362, 385, 385, 389, 389, 412, 412, 424, 424, 446, 446, 472, 472, 482, 482, 491, 491, 554, 554, 740, 740, 750, 750, 760, 760, 781, 781, 800, 800, 809, 809, 812, 812, 826, 826, 851, 851, 859, 859, 875, 875, 898, 898, 910, 910, 918, 918, 948, 948, 955, 955, 974, 974, 1032, 1032, 1036, 1036, 1637, 1637, 1678, 1678, 1694, 1694, 1698, 1698, 1717, 1717, 1725, 1725, 2943, 2943, 2984, 2984, 3003, 3003, 3021, 3021, 3072, 3072, 3083, 3083, 3121, 3121, 3134, 3134, 3216, 3216, 3278, 3278, 3766, 3766, 3792, 3792], "q = (1/2, 0, 1/2)": [-461, -461, 39, 39, 56, 56, 58, 58, 81, 81, 86, 86, 91, 91, 100, 100, 115, 115, 119, 119, 138, 138, 140, 140, 146, 146, 154, 154, 163, 163, 177, 177, 193, 193, 205, 205, 207, 207, 231, 231, 242, 242, 256, 256, 268, 268, 284, 284, 305, 305, 320, 320, 325, 325, 341, 341, 371, 371, 382, 382, 389, 389, 417, 417, 419, 419, 446, 446, 467, 467, 482, 482, 495, 495, 555, 555, 741, 741, 751, 751, 759, 759, 781, 781, 796, 796, 812, 812, 816, 816, 826, 826, 852, 852, 859, 859, 876, 876, 896, 896, 908, 908, 915, 915, 951, 951, 955, 955, 976, 976, 1029, 1029, 1037, 1037, 1637, 1637, 1679, 1679, 1692, 1692, 1700, 1700, 1718, 1718, 1724, 1724, 2941, 2941, 2985, 2985, 3002, 3002, 3023, 3023, 3073, 3073, 3083, 3083, 3121, 3121, 3134, 3134, 3214, 3214, 3274, 3274, 3766, 3766, 3792, 3792]}, "dispersion_cm-1": {"(ζ, 0, 0)": {"ζ = 0": [-467, -457, -30, 0, 0, 0, 33, 35, 35, 47, 51, 79, 89, 96, 103, 107, 114, "…", 3262, 3765, 3767, 3791, 3793], "ζ = 1/4*": [-465, -458, 11, 16, 33, 45, 47, 48, 61, 70, 74, 77, 90, 102, 105, "…", 3277, 3766, 3767, 3792, 3793], "ζ = 1/2": [-461, -461, 19, 19, 55, 55, 67, 67, 78, 78, 84, 84, 99, 99, 108, 108, 111, 111, 120, 120, 135, 135, 139, 139, 145, 145, 156, 156, 164, 164, "…", 3134, 3134, 3216, 3216, 3278, 3278, 3766, 3766, 3792, 3792]}, "(0, ζ, 0)": {"ζ = 0": [-467, -467, -30, 0, 0, 0, 33, 35, 36, 37, 47, 82, 89, 96, 103, 107, 114, "…", 3252, 3261, 3765, 3768, 3791, 3791], "ζ = 1/4*": [-467, -466, -38, 19, 25, 30, 43, 46, 48, 67, 81, 88, 91, 92, 101, "…", 3261, 3766, 3767, 3791, 3792], "ζ = 1/3*": [-467, -466, -42, 18, 32, 34, 47, 48, 53, 70, 83, 84, 90, 95, 97, "…", 3261, 3766, 3767, 3791, 3792], "ζ = 1/2": [-467, -466, -48, 9, 36, 44, 48, 52, 64, 72, 72, 76, 81, 81, 98, "…", 3261, 3766, 3766, 3791, 3792]}, "(0, 0, ζ)": {"ζ = 0": [-467, -467, -30, 0, 0, 0, 33, 35, 35, 37, 47, 79, 91, 96, 103, 114, 116, "…", 3253, 3259, 3767, 3767, 3791, 3791], "ζ = 1/4*": [-467, -467, -26, 6, 15, 33, 34, 34, 36, 41, 49, 78, 92, 96, 97, "…", 3253, 3258, 3767, 3767, 3791, 3791], "ζ = 1/2": [-466, -466, -14, -14, 27, 27, 31, 31, 47, 47, 71, 71, 87, 87, 103, 103, 109, 109, 118, 118, 121, 121, 136, 136, 143, 143, 152, 152, 171, 171, "…", 3148, 3148, 3169, 3169, 3255, 3255, 3767, 3767, 3791, 3791]}}, "density_of_states": {"bin_width_cm-1": 200, "percent_of_modes": [22, 18, 9, 6, 16, 3, 0, 0, 8, 0, 0, 0, 0, 0, 3, 8, 2, 0, 3], "percent_imaginary": 1.6}, "mean_frequency_cm-1": null, "zero_point_energy_meV_per_atom": null, "vibrational_entropy_J_per_K_mol_atoms": null, "isochoric_heat_capacity_J_per_K_mol_atoms": null}, "ground_state": {"method": "r²SCAN+rVV10", "program": "our DFT code", "energy_above_hull_meV_per_atom": 22, "magnetic_order": "none"}, "notes_on_the_results": {"notes": ["There are imaginary modes at 8 of the 8 wavevectors that were calculated. The lowest calculated mode is 467i cm⁻¹ at q = (0, 1/2, 0). It has 98% of its kinetic energy on H. H moves furthest. So the crystal would distort at 0 K, unless zero-point motion prevents it. Heat can make such a structure stable, which harmonic phonons can't show.", "The sums over the modes don't count as values, since they need every mode to be real. With every imaginary mode, which is 1.6% of all, taken as a real one of the same size, the sums over the zone give a mean frequency of 997 cm⁻¹, a zero-point energy of 185.4 meV per atom, and at 298 K an entropy of 14.4 and a heat capacity of 12.7 J/(K·mol of atoms). The lowest gap in the spectrum runs from 509 to 553 cm⁻¹."]}, "run_times": {"this_property": ["Our DFT code, r²SCAN+rVV10 single point, 358 runs: from 7 s (50 atoms, 32 k-points) to 1.8 min (100 atoms, 16 k-points) on 16 vCPUs, summing to 2.4 h.", "Our DFT code, r²SCAN DFPT permittivity and Born charges with their ground state (50 atoms, 24 k-points, further k-points of its own for the field's response): 14 s on 16 vCPUs (AMD EPYC).", "phonopy, phonon spectrum and thermal properties from given force constants (50 atoms): 38 s on 4 vCPUs (Intel Xeon).", "phonopy, phonon density of states from given force constants (50 atoms): 4 s on 4 vCPUs (Intel Xeon).", "phonopy, phonon dispersion from given force constants (50 atoms): 3 s on 4 vCPUs (Intel Xeon).", "Together these used 39 vCPU-hours."]}}